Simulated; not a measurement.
{"step": "Si3H8* + Cl* → SiH3SiH2SiH2* + HCl*", "covered_by": "Cl*, 7 in the cell, or 7.2 a nm²", "face": "CsCl-type RuSi(110)", "about": "Part of a network of reactions for the thermal atomic layer deposition of RuSi on itself. The slab was cut from the crystal at rev-vdW-DF2's lattice (a = 2.931 Å), and is 6.3 Å thick, with its lowest 50% of atoms held and Ru and Si outermost. In rev-vdW-DF2 it had the lowest surface energy of 8 endings of 5 low-index faces that aren't polar, each in its smallest cell, at chemical potentials midway between those of the film's equilibria with its two neighbouring solids. In rev-vdW-DF2's tests of this slab with Cl, CO and an adatom, a finer k-mesh than the energies' moved an energy of adsorption by up to 0.03 eV (1.5%), a wider cell (where the site was the same) by 0.02 eV (1.1%), and more held layers by 0.04 eV (2.2%), where the percentages are of those energies' mean size. The film is taken to be this form of the crystal, though it may grow in another, or be amorphous.", "method": "Plane-wave PAW DFT in our DFT code. rev-vdW-DF2 made the structures and vibrations, from starts that learned potentials proposed, and r²SCAN+rVV10, optB88-vdW and RPBE are single points on those structures. optB88-vdW is close kin to rev-vdW-DF2, so their agreement shows little. RPBE has no dispersion, so it binds large fragments too weakly, to the slab and to each other. A star marks what is adsorbed. Energies are electronic, with no zero-point energy unless they say so. PET-MAD ran with D3 dispersion. The slab is Ru32Si32, with its lowest 32 atoms held, in a cell of 0.97 nm² by 27.5 Å, with a dipole correction. Its k-mesh is 2×2 shifted for structures and 3×3 for energies, which are extrapolated from a Gaussian smearing of 0.2 eV. Each energy had a search for lower electronic states. rev-vdW-DF2's also tested for a magnet, and the other methods have spin only where it found one. In a bond or a structure the slab's atoms are marked (s) and the layer's (l), and z is from the slab's highest atom under the layer alone. Atoms count as bonded within 1.22 times the sum of their covalent radii plus 0.1 Å, and hollows of different stacking aren't told apart. Wavenumbers are with the slab held still, so by the reduced mass the stretch of a bond to one of its atoms is too low, by up to about half where that atom is much the lighter. The layer is held still too, so the stretch of a heavy atom's bond to one of its light atoms can be several times too low. The layer's copies are spectators, and whatever the equation names is added to them. Every structure has that same count, which stay whole on the slab but are arranged anew, and its energy is taken against the layer alone, as its own search arranged it, which needn't be the lowest way. What is added can squeeze the spectators into the rest of a small cell, which can cost more than on a wide face at this coverage. Only a metal atom that is added, bare or in a complex, may bond to spectators, and not if one of its ligands is their like. Any other bond to one counts as another species, and so as another step. Whether such a layer would form, or last at a process's temperature, isn't tested here. Each reactant and product is at its lowest found, in a cell of its own with the whole layer. But Si3H8* was sought by landing the free molecule, so a lower form may lie behind a barrier. A path may pass through such a form, and the values still count from the given one.", "the_layer_alone_in_rev-vdW-DF2": {"copies_by_their_bonds": {"Cl to 1 Ru and 1 Si": 4, "Cl to 1 Ru": 1, "Cl to 2 Ru and 1 Si": 1, "Cl to 1 Si": 1}}, "search": "The learned potential PET-MAD began 18 scans and 40 guesses with the bonds half made, tried tops in 112 further arrangements of the spectators, and refined the lowest. A further search put DFT's top on the clean face among the spectators. DFT tried only the lowest few paths, and a lower one may exist. Moves between sites, of the spectators too, are taken to be faster than the step.", "known_errors": ["Against 15 barriers of small molecules on Ru, Rh, Ir and NiAl, derived from measurements (three are those of functionals that match molecular beams, one of them RPBE), the mean absolute error was 0.41 eV (46% of the mean size) in rev-vdW-DF2, 0.50 (55%) in r²SCAN+rVV10, 0.35 (39%) in optB88-vdW and 0.16 (18%) in RPBE. On average rev-vdW-DF2 put the 7 from the gas 0.56 eV (77%) too low, the 5 splittings on the surface 0.29 eV (31%) too low and the 3 recombinations 0.28 eV (22%) too high. In rev-vdW-DF2, 29 differences between them of over 0.2 eV (0.87 on average) were 58% off, and 86% had the right sign. So rev-vdW-DF2 missed our pass mark (0.2 eV and 25%, with differences under 50% off and 85% right in sign). RPBE met it. Trends between faces are barely tested. No measured case had a halogen, a precursor or a large ligand, or was on Mo or a silicide.", "That check is of clean faces. Among spectators only two values were checked, water's binding among O on Ru and CO's barrier to burning among O on Rh (with 0.44 of a layer, against the measured 0.5), and the mean absolute error was 0.18 eV (20% of the mean size) in rev-vdW-DF2, 0.33 (37%) in r²SCAN+rVV10, 0.18 (21%) in optB88-vdW and 0.27 (30%) in RPBE. These are too few for a pass.", "A lower arrangement may exist. A fragment that is no step's reactant has seldom had such a start.", "Of 161 random states and tops on covered faces, a search twice as long from another seed found one lower by over 0.1 eV for 29 (18%), by 1.12 eV at most, and only a higher one for 25. It found one for 1 of the 2 that had none.", "In 14 random cases with no spin in the narrower cells, VASP's r²SCAN+rVV10 gave the saddles' heights over their two ends within 0.008 eV of this program's on average (1.0% of their mean size), and 0.04 eV at worst."], "outcome": "The top is a saddle that was converged on DFT's forces, with a negative curvature along its mode. DFT relaxations from its two sides gave the structures before and after it. Those could stop at 0.05 eV/Å, so either may be a shelf and no true minimum.", "top_above_the_reactants_eV": {"clean": {"rev-vdW-DF2": 1.11, "r²SCAN+rVV10": 1.08, "optB88-vdW": 1.19, "RPBE": 1.16}}, "top_above_the_products_eV": {"covered": {"rev-vdW-DF2": 1.54, "r²SCAN+rVV10": 1.65, "optB88-vdW": 1.36, "RPBE": 1.08, "range": "0.57 eV, 40% of their mean size (0.29 eV without RPBE)"}, "clean": {"rev-vdW-DF2": 0.22, "r²SCAN+rVV10": 0.11, "optB88-vdW": 0.31, "RPBE": 0.42}}, "rise_of_the_top_from_the_clean_face_eV": {"rev-vdW-DF2": 3.45, "r²SCAN+rVV10": 4.0, "optB88-vdW": 2.93, "RPBE": 3.53, "range": "1.07 eV, 31% of their mean size (1.07 eV without RPBE)", "signs": "agree"}, "rates": {"about": "By transition-state theory, at kT/h over the highest in free energy of the top and the two sides, with no tunnelling, diffusion or count of equivalent paths. Where two fragments meet, a constant is per site, and is to be multiplied by both coverages. The adsorbate's atoms vibrate harmonically on a rigid slab, with imaginary modes and those under 50 cm⁻¹ raised to that, which understates the entropy of what is loosely bound. They leave out the layer's own vibrations and the entropy of its arrangements.", "°C": [200, 300, 400]}, "in_rev-vdW-DF2": {"apart": {"Si3H8*": "Si to 2 Ru and 1 Si (×2); H to 1 Ru (×4)", "Cl*": "Cl to 2 Ru and 1 Si", "HCl*": "it lies clear of the slab", "SiH3SiH2SiH2*": "Si to 2 Ru; H to 1 Ru (×3); Si to 2 Ru and 1 Si"}, "along_the_path": {"before": {"eV_against_the_top_on_the_structures_mesh": -0.43, "parting_Si8–H10_Å": 1.5, "forming_H10–Cl12_Å": 2.41, "bonded": "Si to 1 Ru; H to 1 Ru; Cl to 1 Ru"}, "top": {"eV_against_the_top_on_the_structures_mesh": 0.0, "parting_Si8–H10_Å": 1.9, "forming_H10–Cl12_Å": 1.52, "bonded": "Si to 1 Ru and 1 Si; H to 1 Ru; Cl to 1 Ru"}, "after": {"eV_against_the_top_on_the_structures_mesh": -0.02, "parting_Si8–H10_Å": 2.16, "forming_H10–Cl12_Å": 1.37, "bonded": "Si to 1 Ru and 1 Si; H to 1 Ru; Cl to 1 Ru"}}, "at_the_top": {"bonds_to_the_slab_Å": {"Si8–Si(s)": [2.49], "Si8–Ru(s)": [2.69], "H11–Ru(s)": [1.73], "Cl12–Ru(s)": [2.46]}, "own_bonds_Å": {"Si1–H2": 1.49, "Si1–H3": 1.5, "Si1–H4": 1.49, "Si1–Si5": 2.35, "Si5–H6": 1.49, "Si5–H7": 1.5, "Si5–Si8": 2.37, "Si8–H9": 1.49, "Si8–H10": 1.9, "Si8–H11": 1.65, "H10–Cl12": 1.52}, "bader_charge_e": 0.0, "bader_charges_e": {"Si1": 2.06, "Si5": 1.34, "Si8": 1.02, "Cl12": -0.32}, "work_function_eV": {"the_layer_alone": 5.92, "with_it": 5.61}, "wavenumbers_cm-1": "396i 39 69 77 106 126 137 187 198 208 264 321 339 380 443 481 496 526 630 643 678 722 757 833 877 888 911 923 1271 1492 2103 2139 2140 2167 2178 2189", "to_the_nearest_spectators_Å": ["H9–Cl(l) 2.53", "H9–Cl(l) 2.71", "H4–Cl(l) 3.00"]}}, "notes": ["HCl* is bound differently on the clean face (Cl to 1 Ru), so the two faces' values are of unlike states."], "doubts": ["Some of these results are doubtful; see the notes after them."], "notes_on_the_results": {"doubts": ["Si3H8*, with the layer, moves an atom of the slab by about 0.78 Å, so it doesn't simply lie on the face as that was cut.", "On PET-MAD 13 of 112 starts of Si3H8* broke up, so it may split where it reaches the slab, as most of those starts put it in a ready hole in the layer. Its state is only the lowest that stayed whole.", "On PET-MAD 82 of 112 starts of Si3H8* on the clean face broke up, so it may split as it lands. Its state is only the lowest that stayed whole.", "In rev-vdW-DF2 2 of 5 starts of HCl* didn't stay as they were. The lowest of those bonded to a spectator, or changed or pushed off one, 0.06 eV below the given state, which may be short-lived.", "SiH3SiH2SiH2*, with the layer, moves an atom of the slab by about 0.85 Å, so it doesn't simply lie on the face as that was cut.", "In rev-vdW-DF2 the minimum just after the top is shallow, and lies about 1.52 eV above the products' own states. The way on from there wasn't followed, so the barrier may be too low."]}, "run_times": ["a search for a fragment's layers with the learned potential PET-MAD (80 atoms): 1,948 s on 16 vCPUs (AMD EPYC).", "anneals by molecular dynamics, and relaxations with a learned potential, and not DFT (71 atoms): 162 s on one shared H100.", "relaxations with a learned potential, and not DFT (71 atoms): 2 s on one shared H100.", "rev-vdW-DF2 relaxation of a slab in our DFT code, 5 runs (71 atoms): 51 to 119 s each on 16 vCPUs (AMD EPYC, Intel Xeon).", "rev-vdW-DF2 single point on a slab in our DFT code, with a search for lower electronic states, 4 runs (71 to 83 atoms): 34 to 252 s each on 16 vCPUs (AMD EPYC, Intel Xeon).", "a search for a fragment's poses with the learned potential PET-MAD (75 atoms): 944 s on 16 vCPUs (AMD EPYC).", "a search for a step's saddles with the learned potential PET-MAD, 3 runs (76 to 83 atoms): 493 to 2,915 s each on 16 vCPUs (AMD EPYC, Intel Xeon).", "a search for a fragment's poses among spectators with the learned potential PET-MAD (82 atoms): 1,217 s on 16 vCPUs (Intel Xeon).", "rev-vdW-DF2 search for a saddle and its ends in our DFT code, with the learned potential PET-MAD choosing the steps (83 atoms): 965 s on 16 vCPUs (Intel Xeon).", "r²SCAN+rVV10 single point on a slab in our DFT code, with a search for lower electronic states, 2 runs (71 to 83 atoms): 312 to 389 s each on 16 vCPUs (Intel Xeon).", "optB88-vdW single point on a slab in our DFT code, with a search for lower electronic states, 2 runs (71 to 83 atoms): 46 to 107 s each on 16 vCPUs (AMD EPYC, Intel Xeon).", "RPBE single point on a slab in our DFT code, with a search for lower electronic states, 2 runs (71 to 83 atoms): 45 to 57 s each on 16 vCPUs (Intel Xeon).", "rev-vdW-DF2 force constants of an adsorbate by finite differences in our DFT code, 2 runs (83 atoms): 388 to 1,213 s each on 16 vCPUs (AMD EPYC, Intel Xeon)."]}